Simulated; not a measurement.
{"formula": "Mo4MnSi3", "space_group": "I4/mcm", "property": "electric field gradients and quadrupole couplings", "method": {"name": "r²SCAN", "program": "dft", "known_error": "In our tests on 74 crystals, none a known magnet or with a U, 83 quadrupole couplings lay typically 10% from the measured ones, but small ones can be far off, and in four salts with nearly degenerate d orbitals Fe's Mössbauer splittings were mostly 1.6 to 3 times too large."}, "notes": ["The gradients are for atoms at rest. Vzz is the tensor's principal value of largest size. A coupling is the size of eQVzz/h, for the isotope's tabulated quadrupole moment Q (Stone, IAEA, INDC(NDS)-0833, 2021). A site's number counts its element's sites in the structure's order.", "The gradients are those of the magnetic state, whose order, uneven filling of the orbitals or slight distortion can give a site a gradient or an asymmetry that the structure's symmetry forbids. Where it makes a site's atoms differ, the largest is given. An NQR line leaves out the hyperfine field of that order, which would split it.", "The remaining notes are on the crystal's structure and ground state.", "r²SCAN can give a metal moments that are too large, or that the real one lacks, and can choose the wrong order."], "caution": "Some of these results are doubtful; see the notes after them.", "values": {"sites": {"Mo": {"Vzz_1e21_V_per_m2": -4.56, "asymmetry": 0.22, "isotope": "95Mo", "quadrupole_coupling_size_MHz": 2.43, "highest_NQR_line_MHz": 0.721}, "Mn": {"Vzz_1e21_V_per_m2": -4.14, "asymmetry": 0.05, "Vzz_axis": "along c (towards a neighbouring Mn)", "isotope": "55Mn", "quadrupole_coupling_size_MHz": 33.0, "highest_NQR_line_MHz": 9.9}, "Si1": {"Vzz_1e21_V_per_m2": 2.87, "asymmetry": 0.0}, "Si2": {"Vzz_1e21_V_per_m2": 2.89, "asymmetry": 0.12}}}, "structure": {"cell": {"a": 9.564, "c": 4.829}, "sites": [["Mo", "16k", 0.0795, 0.2253, 0], ["Mn", "4b", 0, 0.5, 0.25], ["Si", "4a", 0, 0, 0.25], ["Si", "8h", 0.1596, 0.6596, 0]], "relaxed_in": "r²SCAN", "starting_structure": "a guess, made by putting other elements into another crystal's structure, and relaxing or resizing it with learned potentials"}, "ground_state": {"method": "r²SCAN", "program": "dft", "energy_above_hull_meV_per_atom": 0, "magnetic_order": "antiferromagnetic"}, "notes_on_the_results": {"notes": ["By Löwdin's projections, Mn's d orbitals hold 5.83 electrons, and dxy + dx²−y² − (dxz + dyz)/2 − dz² is −0.14, with z along the axis of Vzz. These counts move charge from anions to cations, so they compare only between sites with like neighbours, and to about 0.03 electron. A positive imbalance makes Vzz more positive, but uneven p orbitals, which aren't counted, often outweigh it.", "At Mo, Si1 and Si2, a coarser mesh of k-points may change the gradient by up to a quarter, or by 0.04 × 10²¹ V/m² where it is small."]}, "run_times": {"this_property": ["r²SCAN single point with electric field gradients, 2 runs (32 atoms, spin-polarised): 70 s (108 k-points) and 96 s (288 k-points) on 16 vCPUs (AMD EPYC).", "r²SCAN single point (32 atoms, 216 k-points, spin-polarised): 89 s on 16 vCPUs (AMD EPYC).", "Together these used 68 vCPU-minutes."]}}